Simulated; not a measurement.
{"formula": "SrMnGa3", "space_group": "I-4m2", "property": "electric field gradients and quadrupole couplings", "method": {"name": "r²SCAN", "program": "dft", "known_error": "In our tests on 74 crystals, none a known magnet or with a U, 83 quadrupole couplings lay typically 10% from the measured ones, but small ones can be far off, and in four salts with nearly degenerate d orbitals Fe's Mössbauer splittings were mostly 1.6 to 3 times too large."}, "notes": ["The gradients are for atoms at rest. Vzz is the tensor's principal value of largest size. A coupling is the size of eQVzz/h, for the isotope's tabulated quadrupole moment Q (Stone, IAEA, INDC(NDS)-0833, 2021). A site's number counts its element's sites in the structure's order.", "The gradients are those of the magnetic state, whose order, uneven filling of the orbitals or slight distortion can give a site a gradient or an asymmetry that the structure's symmetry forbids. Where it makes a site's atoms differ, the largest is given. An NQR line leaves out the hyperfine field of that order, which would split it.", "The remaining notes are on the crystal's structure and ground state.", "r²SCAN can give a metal moments that are too large, or that the real one lacks, and can choose the wrong order."], "caution": "Some of these results are doubtful; see the notes after them.", "values": {"sites": {"Sr": {"Vzz_1e21_V_per_m2": 1.85, "asymmetry": 0.0, "isotope": "87Sr", "quadrupole_coupling_size_MHz": 13.7, "highest_NQR_line_MHz": 2.28}, "Mn": {"Vzz_1e21_V_per_m2": -3.09, "asymmetry": 0.0, "isotope": "55Mn", "quadrupole_coupling_size_MHz": 24.7, "highest_NQR_line_MHz": 7.4}, "Ga1": {"Vzz_1e21_V_per_m2": -1.15, "asymmetry": 0.0, "Vzz_axis": "along c", "isotope": "69Ga", "quadrupole_coupling_size_MHz": 4.77, "highest_NQR_line_MHz": 2.38}, "Ga2": {"Vzz_1e21_V_per_m2": -6.31, "asymmetry": 0.37, "Vzz_axis": "at right angles to c", "isotope": "69Ga", "quadrupole_coupling_size_MHz": 26.1, "highest_NQR_line_MHz": 13.3}}}, "structure": {"cell": {"a": 4.31, "c": 11.124}, "sites": [["Sr", "2a", 0, 0, 0], ["Mn", "2c", 0, 0.5, 0.25], ["Ga", "2d", 0, 0.5, 0.75], ["Ga", "4e", 0, 0, 0.3839]], "relaxed_in": "r²SCAN", "starting_structure": "a calculated one from the Alexandria database"}, "ground_state": {"method": "r²SCAN", "program": "dft", "energy_above_hull_meV_per_atom": 28, "magnetic_order": "antiferromagnetic"}, "notes_on_the_results": {"notes": ["By Löwdin's projections, Ga1's p orbital along the axis of Vzz holds 0.76 electrons, and the two across it 0.76 each on average; Ga2's p orbital along the axis of Vzz holds 0.98 electrons, and the two across it 0.75 each on average. These counts move charge from anions to cations, so they compare only between sites with like neighbours, and to about 0.03 electron. In our tests such counts followed large changes of a gradient, but not always those of about 10%.", "At Sr and Mn, a coarser mesh of k-points may change the gradient by up to a quarter, or by 0.04 × 10²¹ V/m² where it is small."]}, "run_times": {"this_property": ["r²SCAN single point with electric field gradients, 2 runs (10 atoms, spin-polarised): 60 s (968 k-points) and 74 s (1,960 k-points) on 16 vCPUs.", "r²SCAN single point (10 atoms, 432 k-points, spin-polarised): 65 s on 16 vCPUs (Intel Xeon).", "Together these used 53 vCPU-minutes."]}}